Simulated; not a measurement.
{"formula": "CrGeTe4", "space_group": "Imma", "property": "band gap", "method": {"name": "HSE06, without phonons or spin–orbit coupling", "program": "dft", "known_error": "In our tests HSE06 left no gap in two magnets that are measured to have one of about 1 eV or more."}, "notes": ["The calculation keeps the crystal's symmetry, so it could miss a gap that needs orbitals or charges to order, or atoms to pair.", "The remaining notes are on the crystal's structure and ground state.", "r²SCAN+rVV10 can give a metal moments that are too large, or that the real one lacks, and can choose the wrong order."], "caution": "The crystal's structure or ground state is in some doubt; see the notes after the results.", "structure": {"cell": {"a": 7.597, "b": 7.798, "c": 11.232}, "sites": [["Cr", "4c", 0.25, 0.25, 0.25], ["Ge", "4a", 0, 0, 0], ["Te", "8h", 0, 0.0049, 0.2481], ["Te", "8i", 0.2318, 0.25, 0.4888]], "relaxed_in": "r²SCAN+rVV10", "starting_structure": "a calculated one from the Alexandria database"}, "values": {"band_gap_eV": 0.0}, "ground_state": {"method": "r²SCAN+rVV10", "program": "dft", "energy_above_hull_meV_per_atom": 106, "band_gap_eV": 0.0, "band_gap_with_spin_orbit_eV": 0.0, "magnetic_order": "ferromagnetic", "kind_of_order_is_decided_in_this_method": false}, "notes_on_the_results": {"notes": ["Neither spin has a gap at the Fermi level in HSE06.", "The remaining notes are on the crystal's structure and ground state.", "The magnetic order is undecided, since the lowest states are too close to rank with confidence."]}, "run_times": {"this_property": ["HSE06 single point with band energies (12 atoms, 48 k-points, bands at 10 k-points, spin-polarised): 94 s on 16 vCPUs (AMD EPYC).", "HSE06 single point with band energies (12 atoms, 48 k-points, bands at 10 k-points, spin-polarised): 75 s on 32 vCPUs (Intel Xeon).", "PBEsol+U single point, 6 runs (12 atoms, 2×2×2 k-mesh, spin-polarised): 8 to 11 s each on 4 vCPUs (Intel Xeon), summing to 57 s.", "PBEsol+U search for the lowest filling of the orbitals (12 atoms, 2×2×2 k-mesh, spin-polarised, light settings): 1.7 min on 4 vCPUs (Intel Xeon).", "Together these used 76 vCPU-minutes."]}}